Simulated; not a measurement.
{"formula": "Ag9Au2Sb", "space_group": "P4/mmm", "property": "Mössbauer parameters", "of": {"nucleus": "121Sb"}, "method": {"name": "r²SCAN", "program": "dft", "known_error": "In our tests its isomer shifts missed 16 measured ones by 0.5 mm/s on average, and its quadrupole couplings missed 83 measured ones of various elements, three of them Sb's, by 10% in the median."}, "notes": ["The parameters are for atoms at rest. Velocities are for the γ ray of 37.13 keV. The coupling is eQVzz, for the ground level's tabulated quadrupole moment Q of −543 mb (Stone, IAEA, INDC(NDS)-0833, 2021).", "The isomer shift is against InSb, from the density at the nucleus by a straight line that is fitted to the measured shifts of 16 sites. In our tests that line put InSb itself at +0.47 mm/s, and not at zero. How well it ranks similar crystals hasn't been tested.", "Spin–orbit coupling is left out, which can move the gradients at and beside Au and Sb. In our tests it moved some heavy elements' by next to nothing, and Bi's in Bi₂Se₃ by over half."], "caution": "Some of these results are doubtful; see the notes after them.", "values": {"sites": {"Sb": {"isomer_shift_mm_per_s": -1.46, "quadrupole_coupling_mm_per_s": -3.51, "Vzz_1e21_V_per_m2": 8.0, "asymmetry": 0, "Vzz_axis": "along c"}}}, "structure": {"cell": {"a": 4.169, "c": 12.413}, "sites": [["Ag", "1a", 0, 0, 0], ["Ag", "2e", 0, 0.5, 0.5], ["Ag", "2g", 0, 0, 0.338], ["Ag", "4i", 0, 0.5, 0.1762], ["Au", "2h", 0.5, 0.5, 0.3391], ["Sb", "1c", 0.5, 0.5, 0]], "relaxed_in": "r²SCAN", "starting_structure": "a calculated one from the Alexandria database"}, "ground_state": {"method": "r²SCAN", "program": "dft", "energy_above_hull_meV_per_atom": 24, "magnetic_order": "none"}, "notes_on_the_results": {"notes": ["At Sb, a coarser mesh of k-points changes the quadrupole coupling by 0.26 mm/s.", "By Löwdin's projections, Sb's valence shell holds 1.83 s and 3.90 p electrons, of which the p orbital along the axis of Vzz holds 1.27 electrons, and the two across it 1.32 each on average. These counts move charge from anions to cations, so they compare only between sites with like neighbours, and to about 0.03 electron. In our tests an imbalance of under 0.2 electron followed the gradient poorly. In a few test crystals an s electron was worth about −19 mm/s of shift, and a p electron +1."]}, "run_times": {"this_property": ["r²SCAN single point with electric field gradients (12 atoms, 864 k-points): 18 s on 16 vCPUs (AMD EPYC).", "r²SCAN single point with electric field gradients (12 atoms, 392 k-points): 30 s on 4 vCPUs (AMD EPYC).", "r²SCAN single point (12 atoms, 392 k-points): 43 s on 4 vCPUs (AMD EPYC).", "Together these used 9.7 vCPU-minutes."]}}